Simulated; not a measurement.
{"formula": "MgSnAsP", "space_group": "I2_12_12_1", "property": "refractive index and optical absorption", "method": {"name": "r²SCAN+rVV10 by independent particles, moved to HSE06's gap, without excitons, local fields, phonons or spin–orbit coupling", "program": "dft", "known_error": "In our tests on 54 crystals with direct gaps over 1.2 eV, it missed the refractive index measured below the gap by 3% on average, while Abbe numbers were about a quarter too high, and absorption near the edge was often only half the measured."}, "notes": ["The onsets share the error of HSE06's gap. In our tests on 150 semiconductors to which it gave 1 to 4 eV, HSE06 missed the measured gap by 0.3 eV on average, and was up to about 1 eV too narrow in ionic ones.", "The remaining notes are on the crystal's structure and ground state.", "The gap in r²SCAN+rVV10 is typically 20 to 30% too narrow, by our tests."], "caution": "Some of these results are doubtful; see the notes after them.", "values": {"refractive_index_at_long_wavelengths": 2.97, "electronic_permittivity": 8.8, "refractive_index_at_589_nm": 3.51, "refractive_index_at_589_nm_by_polarisation": {"along a": 3.51, "along b": 3.48, "along c": 3.55}, "birefringence_at_long_wavelengths": 0.046, "birefringence_at_589_nm": 0.07, "abbe_number": null, "onset_of_direct_absorption_at_1_per_μm_eV": 1.8, "onset_above_band_gap_eV": 0.08, "onset_of_direct_absorption_at_10_per_μm_eV": 2.54, "direct_absorption_at_589_nm_per_μm": 3.8, "efficiency_of_an_ideal_solar_cell_0.5_μm_thick_by_direct_absorption_percent": 25.6}, "structure": {"cell": {"a": 5.931, "b": 6.012, "c": 11.677}, "sites": [["Mg", "4c", 0, 0.25, 0.1169], ["Sn", "4c", 0, 0.25, 0.6236], ["As", "4a", 0.7562, 0, 0.25], ["P", "4b", 0.25, 0.9916, 0]], "relaxed_in": "r²SCAN+rVV10", "starting_structure": "a calculated one from the Open Quantum Materials Database"}, "ground_state": {"method": "r²SCAN+rVV10", "program": "dft", "energy_above_hull_meV_per_atom": 3, "magnetic_order": "none"}, "notes_on_the_results": {"notes": ["Every transition is moved up by 0.32 eV, which makes the least direct gap 1.72 eV, as in HSE06. That is also its band gap.", "The transition across r²SCAN+rVV10's least direct gap, at Γ, is allowed: its Kane energy 2|p|²/m is 3.7 eV, as a mean over polarisations (0.00 along a, 0.00 along b and 11 along c). Another strong transition lies only 0.07 eV higher, and isn't counted.", "The polarisations' onsets lie close together: their spread, from where one reaches 1 per μm to where all do, is 0.07 eV.", "Up to 9 eV, the mean ε₂, smoothed, has peaks of 11 at 2.9 eV and 15 at 4.8 eV.", "Light of 589 nm lies above the direct gap, so the index there is the real part of a complex one, which we haven't tested and which can change fast with the wavelength. The mean index rises by 0.5916 from 656 to 486 nm, for an Abbe number of 4.3, which doesn't count, since the crystal absorbs at or near those wavelengths.", "Sunlight (AM1.5G) offers 22.0 mA/cm² above the band gap of 1.72 eV, of which a film 500 nm thick on a mirror, with no reflection at its front, absorbs 19.7. With only the radiative loss of a perfect absorber with that gap, a film's efficiency would be 25.6%.", "Spin–orbit coupling, which is left out, narrows the least direct gap by 0.06 eV, and may move the onsets by as much."]}, "run_times": {"this_property": ["HSE06 single point with band energies (8 atoms, 75 k-points, bands at 3 k-points): 45 s on 16 vCPUs (AMD EPYC).", "r²SCAN+rVV10 single point with independent-particle optics, 2 runs (8 atoms, 75 k-points): 41 s (1 k-point for the optics, 13 empty bands) and 4.5 min (39 empty bands) on 4 vCPUs.", "Together these used 33 vCPU-minutes."]}}